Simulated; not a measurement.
{"formula": "Sc4CP2", "space_group": "Pbam", "property": "electric field gradients and quadrupole couplings", "method": {"name": "r²SCAN", "program": "dft", "known_error": "In our tests on 74 crystals, none a known magnet or with a U, 83 quadrupole couplings lay typically 10% from the measured ones, but small ones can be far off, and in four salts with nearly degenerate d orbitals Fe's Mössbauer splittings were mostly 1.6 to 3 times too large."}, "notes": ["The gradients are for atoms at rest. Vzz is the tensor's principal value of largest size. A coupling is the size of eQVzz/h, for the isotope's tabulated quadrupole moment Q (Stone, IAEA, INDC(NDS)-0833, 2021). A site's number counts its element's sites in the structure's order.", "The gradients are those of the magnetic state, whose order, uneven filling of the orbitals or slight distortion can give a site a gradient or an asymmetry that the structure's symmetry forbids. Where it makes a site's atoms differ, the largest is given. An NQR line leaves out the hyperfine field of that order, which would split it."], "caution": "Some of these results are doubtful; see the notes after them.", "values": {"sites": {"Sc1": {"Vzz_1e21_V_per_m2": -1.48, "asymmetry": 0.21, "Vzz_axis": "towards a neighbouring C", "isotope": "45Sc", "quadrupole_coupling_size_MHz": 7.88, "highest_NQR_line_MHz": 1.68}, "Sc2": {"Vzz_1e21_V_per_m2": -2.11, "asymmetry": 0.45, "Vzz_axis": "at 53° to its shortest bond (to C)", "isotope": "45Sc", "quadrupole_coupling_size_MHz": 11.2, "highest_NQR_line_MHz": 2.35}, "C": {"Vzz_1e21_V_per_m2": -1.42, "asymmetry": 0.73}, "P": {"Vzz_1e21_V_per_m2": 2.44, "asymmetry": 0.12}}}, "structure": {"cell": {"a": 6.512, "b": 10.459, "c": 3.684}, "sites": [["Sc", "4g", 0.1233, 0.1966, 0], ["Sc", "4h", 0.218, 0.9471, 0.5], ["C", "2a", 0, 0, 0], ["P", "4h", 0.0863, 0.6787, 0.5]], "relaxed_in": "r²SCAN", "starting_structure": "a calculated one from the Alexandria database"}, "ground_state": {"method": "r²SCAN", "program": "dft", "energy_above_hull_meV_per_atom": 13, "magnetic_order": "ferromagnetic", "kind_of_order_is_decided_in_this_method": false}, "notes_on_the_results": {"notes": ["At C and P, a coarser mesh of k-points may change the gradient by up to a quarter, or by 0.04 × 10²¹ V/m² where it is small.", "The remaining notes are on the crystal's structure and ground state.", "The magnetic order is undecided, since a rougher run with opposed spins, which are slight within the atomic spheres, ended near or below parallel spins and wasn't followed up. DFT often gives a metal weak moments that the real one lacks, so this one's may not be real."]}, "run_times": {"this_property": ["r²SCAN single point with electric field gradients, 2 runs (14 atoms, spin-polarised): 36 s (352 k-points) and 51 s (720 k-points) on 16 vCPUs (AMD EPYC)."]}}